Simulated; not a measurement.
{"formula": "C6H7N3", "space_group": "P2_1/c", "property": "band gap under pressure", "method": {"name": "r²SCAN+rVV10, from cells of slightly less and more volume with the shape and atoms relaxed, at 0 K", "program": "dft", "known_error": "In our tests of r²SCAN on nine mostly stiff crystals without moments, the gap's dE/d ln V was on average 1.0 eV from the measured one and its dE/dP 7 meV per GPa, though a soft crystal's error per GPa can be many times that."}, "notes": ["Its molecules, chains or layers are only weakly bound to one another, so the modulus, and any slope per GPa, is rough.", "The remaining notes are on the crystal's structure and ground state.", "In a crystal of molecules, the gap in r²SCAN+rVV10 was typically 35 to 45% narrower than by G₀W₀ in our tests."], "caution": "Some of these results are doubtful; see the notes after them.", "values": {"gap_slope_with_pressure_meV_per_GPa": -67.4, "gap_slope_with_log_volume_eV": 0.8, "least_direct_gap_slope_with_log_volume_eV": 0.57, "hydrostatic_bulk_modulus_GPa": 11.8}, "structure": {"cell": {"a": 3.814, "b": 15.291, "c": 10.613, "beta": 95.24}, "sites": [["C", "4e", 0.048, 0.1999, 0.3662], ["C", "4e", 0.1431, 0.1063, 0.8696], ["C", "4e", 0.1087, 0.5353, 0.829], ["C", "4e", 0.1471, 0.7268, 0.2463], ["C", "4e", 0.1765, 0.6897, 0.7999], ["C", "4e", 0.324, 0.6585, 0.3151], ["H", "4e", 0.0356, 0.6133, 0.5562], ["H", "4e", 0.1424, 0.009, 0.6465], ["H", "4e", 0.263, 0.0418, 0.8778], ["H", "4e", 0.2341, 0.0135, 0.2729], ["H", "4e", 0.3478, 0.1559, 0.8834], ["H", "4e", 0.2735, 0.55, 0.9156], ["H", "4e", 0.3304, 0.6857, 0.8908], ["N", "4e", 0.0485, 0.6151, 0.7551], ["N", "4e", 0.206, 0.1709, 0.4554], ["N", "4e", 0.4715, 0.6017, 0.3698]], "relaxed_in": "r²SCAN+rVV10", "starting_structure": "a measured one from the Crystallography Open Database"}, "ground_state": {"method": "r²SCAN+rVV10", "program": "dft", "energy_above_hull_meV_per_atom": 278, "band_gap_eV": 3.39, "magnetic_order": "none"}, "notes_on_the_results": {"notes": ["With 2% less and more volume (steps of 0.02 in ln V), and the shape and atoms relaxed, the pressure changes by +0.26 and −0.22 GPa, which is a bulk modulus of 11.8 GPa. Each 1% of volume changes a by 0.57%, b by 0.29% and c by 0.16%, and the angles too.", "The r²SCAN+rVV10 gap changes by −17 meV when squeezed and by +15 meV when stretched, so dE/d ln V is 0.80 eV and dE/dP is −67.4 meV per GPa.", "The least direct gap changes by −12 meV when squeezed and by +11 meV when stretched, so its dE/d ln V is 0.57 eV and its dE/dP is −48.0 meV per GPa.", "A slope of under 1 eV in the volume is within the method's error, so even its sign is unsure.", "The remaining notes are on the crystal's structure and ground state.", "Its volume ends 9% smaller than in the measured structure from which it began. The calculation leaves out thermal and zero-point expansion."]}, "run_times": {"this_property": ["r²SCAN+rVV10 relaxation in a fixed cell, 7 runs (64 atoms, 72 k-points): from 30 s (1 step) to 2.8 min (10 steps) on 16 vCPUs (Intel Xeon), summing to 9.4 min.", "r²SCAN+rVV10 single point with band energies, 3 runs (64 atoms, 20 k-points): from 14 s to 21 s (both of those: bands at 34 k-points) on 16 vCPUs (Intel Xeon), summing to 52 s.", "Together these used 2.7 vCPU-hours."]}}